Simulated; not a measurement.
{"formula": "Tl2InSe3", "space_group": "C2/c", "property": "electric field gradients and quadrupole couplings", "method": {"name": "r²SCAN+rVV10", "program": "dft", "known_error": "In our tests on 74 crystals, 83 quadrupole couplings of various elements lay typically 10% from the measured ones, and within 25% four times in five, though small ones can be far off."}, "notes": ["The gradients are for atoms at rest. Vzz is the tensor's principal value of largest size. A coupling is the size of eQVzz/h, for the isotope's tabulated quadrupole moment Q (Stone, IAEA, INDC(NDS)-0833, 2021). A site's number counts its element's sites in the structure's order.", "Spin–orbit coupling is left out, which can move the gradients at and beside Tl and In. In our tests it moved some heavy elements' by next to nothing, and Bi's in Bi₂Se₃ by over half.", "We haven't compared a gradient at Tl with measurement, so the known error doesn't cover it."], "caution": "Some of these results are doubtful; see the notes after them.", "values": {"sites": {"Tl": {"Vzz_1e21_V_per_m2": -8.96, "asymmetry": 0.89}, "In": {"Vzz_1e21_V_per_m2": 5.24, "asymmetry": 0.82, "Vzz_axis": "along b (towards a neighbouring Se)", "isotope": "115In", "quadrupole_coupling_size_MHz": 97.8, "highest_NQR_line_MHz": 15.4}, "Se1": {"Vzz_1e21_V_per_m2": 11.7, "asymmetry": 0.88}, "Se2": {"Vzz_1e21_V_per_m2": -18.1, "asymmetry": 0.02}}}, "structure": {"cell": {"a": 13.458, "b": 6.37, "c": 7.99, "beta": 107.27}, "sites": [["Tl", "8f", 0.1722, 0.0033, 0.0857], ["In", "4e", 0, 0.4309, 0.25], ["Se", "4e", 0, 0.0105, 0.25], ["Se", "8f", 0.1406, 0.5003, 0.0706]], "relaxed_in": "r²SCAN+rVV10", "starting_structure": "a calculated one from the Alexandria database"}, "ground_state": {"method": "r²SCAN+rVV10", "program": "dft", "energy_above_hull_meV_per_atom": 65, "magnetic_order": "none"}, "notes_on_the_results": {"notes": ["By Löwdin's projections, In's p orbital along the axis of Vzz holds 0.49 electrons, and the two across it 0.54 each on average. These counts move charge from anions to cations, so they compare only between sites with like neighbours, and to about 0.03 electron. In our tests an imbalance of under 0.2 electron followed the gradient poorly.", "At Tl, Se1 and Se2, a coarser mesh of k-points may change the gradient by up to a quarter, or by 0.04 × 10²¹ V/m² where it is small.", "Where the asymmetry is near 1, Vzz's sign and axis say little."]}, "run_times": {"this_property": ["r²SCAN+rVV10 single point with electric field gradients, 2 runs (12 atoms): 26 s (300 k-points) and 30 s (560 k-points) on 16 vCPUs (Intel Xeon).", "r²SCAN+rVV10 single point (12 atoms, 300 k-points): 41 s on 16 vCPUs (Intel Xeon).", "Together these used 26 vCPU-minutes."]}}